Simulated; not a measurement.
{"formula": "Ni3SiB", "space_group": "C2/m", "property": "Bader charges", "method": {"name": "r²SCAN, with Bader's analysis of the density", "program": "our DFT code", "known_error": "In our tests on over 100 crystals, our DFT code's and VASP's mean charges of an element differed by 0.01 e in the median, and by about 0.3 e at most, in perchlorates, where our DFT code's match a calculation with all the electrons."}, "notes": ["Sites are numbered by element in the order of the structure's list, and are given only where an element's atoms differ by 0.05 e or more.", "A Bader charge is not an oxidation state: in a salt it's usually smaller, and in an alloy it also counts how the atoms share the space.", "Our own script averages the atoms' charges, and gives any maximum of the density on a bond between two like atoms of a non-metal or metalloid to those atoms.", "Electrons between the atoms, as in an electride, count as an atom's unless the density has a maximum there."], "structure": {"cell": {"a": 11.554, "b": 2.818, "c": 6.052, "beta": 95.5}, "sites": [["Ni", "4i", 0.0532, 0, 0.2063], ["Ni", "4i", 0.2543, 0, 0.8018], ["Ni", "4i", 0.3941, 0, 0.4473], ["Si", "4i", 0.4009, 0, 0.0806], ["B", "4i", 0.2089, 0, 0.4395]], "relaxed_in": "r²SCAN", "starting_structure": "a calculated one from the Alexandria database"}, "values": {"mean_charges_e": {"Ni": -0.09, "Si": 0.51, "B": -0.24}, "charges_of_unlike_sites_e": {"Ni1": -0.23, "Ni2": 0.02, "Ni3": -0.06}, "mean_basin_volumes_Å3": {"Ni": 10.6, "Si": 10.4, "B": 6.6}}, "ground_state": {"method": "r²SCAN", "program": "our DFT code", "energy_above_hull_meV_per_atom": 65, "magnetic_order": "none"}, "run_times": {"this_property": ["Our DFT code, r²SCAN single point with Bader charges (10 atoms, 1,000 k-points): 23 s on 16 vCPUs (AMD EPYC)."]}}